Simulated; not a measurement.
{"formula": "MoO2Cl2·H2O", "space_group": "Pmn2_1", "property": "infrared spectrum", "method": {"name": "r²SCAN+rVV10, from the harmonic vibrations at Γ and the Born charges, with the response to a field in r²SCAN", "program": "dft", "known_error": "In our tests of r²SCAN on 200 measured infrared and Raman lines of 41 crystals, half of the frequencies were within 1.6% and nine in ten within 7%, soft ones worst, but no intensity was compared with a measurement."}, "notes": ["By symmetry, the optical modes are 10A2, seen in Raman spectra alone; and 13A1 + 9B1 + 13B2, seen in both Raman and infrared spectra.", "Only a few kinds of bond are examined in naming a mode's motion, so it may also stretch others.", "The lines are at their harmonic, transverse frequencies. Stability away from Γ wasn't calculated. Intensities are areas, averaged over directions and for a mole of the formula as it's written. A relative one has the largest as 100, and is null where symmetry forbids the line. Brackets give the direction of the field that is absorbed. Only the main shares of the kinetic energy are given.", "Harmonic stretches of bonds to H lie several per cent above the real ones.", "The remaining notes are on the crystal's structure and ground state.", "The gap in r²SCAN+rVV10 is typically 20 to 30% too narrow, by our tests."], "values": {"infrared_active_lines": 35, "strongest_line_cm-1": 771, "its_intensity_km_per_mol": 1855, "total_intensity_km_per_mol": 5753, "highest_polar_longitudinal_frequency_cm-1": 3734, "lines": [{"frequency_cm-1": 59, "symmetry": "A1 (∥ c)", "relative_intensity": 0, "raman_active": true, "kinetic_energy": "Mo 52%, Cl 26%, O 21%"}, {"frequency_cm-1": 59, "symmetry": "B2 (∥ b)", "relative_intensity": 0, "raman_active": true, "kinetic_energy": "Mo 53%, O 27%, Cl 19%"}, {"frequency_cm-1": 61, "symmetry": "B1 (∥ a)", "relative_intensity": 0, "raman_active": true, "kinetic_energy": "Cl 68%, O 27%"}, {"frequency_cm-1": 68, "symmetry": "A2", "relative_intensity": null, "raman_active": true, "kinetic_energy": "Cl 44%, Mo 38%, O 18%"}, {"frequency_cm-1": 84, "symmetry": "A2", "relative_intensity": null, "raman_active": true, "kinetic_energy": "Cl 68%, O 19%"}, {"frequency_cm-1": 120, "symmetry": "A1 (∥ c)", "relative_intensity": 0, "raman_active": true, "kinetic_energy": "Cl 49%, O 40%"}, {"frequency_cm-1": 127, "symmetry": "B1 (∥ a)", "relative_intensity": 0, "raman_active": true, "kinetic_energy": "Cl 98%"}, {"frequency_cm-1": 132, "symmetry": "A2", "relative_intensity": null, "raman_active": true, "kinetic_energy": "Cl 97%"}, {"frequency_cm-1": 144, "symmetry": "B2 (∥ b)", "relative_intensity": 2, "raman_active": true, "kinetic_energy": "Cl 48%, O 38%"}, {"frequency_cm-1": 144, "symmetry": "A1 (∥ c)", "relative_intensity": 0, "raman_active": true, "kinetic_energy": "Cl 64%, Mo 17%, O 17%"}, {"frequency_cm-1": 148, "symmetry": "B2 (∥ b)", "relative_intensity": 0, "raman_active": true, "kinetic_energy": "Cl 67%, O 18%"}, {"frequency_cm-1": 169, "symmetry": "B2 (∥ b)", "relative_intensity": 0, "raman_active": true, "kinetic_energy": "O 41%, Cl 32%, Mo 18%"}, {"frequency_cm-1": 174, "symmetry": "A1 (∥ c)", "relative_intensity": 0, "raman_active": true, "kinetic_energy": "O 46%, Cl 26%, Mo 18%"}, {"frequency_cm-1": 177, "symmetry": "A2", "relative_intensity": null, "raman_active": true, "kinetic_energy": "O 57%, H 32%", "motion": "shifts H₂O groups"}, {"frequency_cm-1": 203, "symmetry": "B1 (∥ a)", "relative_intensity": 0, "raman_active": true, "kinetic_energy": "O 58%, H 24%"}, {"frequency_cm-1": 227, "symmetry": "A2", "relative_intensity": null, "raman_active": true, "kinetic_energy": "O 78%"}, {"frequency_cm-1": 233, "symmetry": "B1 (∥ a)", "relative_intensity": 0, "raman_active": true, "kinetic_energy": "O 64%, H 20%"}, {"frequency_cm-1": 260, "symmetry": "A2", "relative_intensity": null, "raman_active": true, "kinetic_energy": "H 67%, O 21%", "motion": "turns H₂O groups"}, {"frequency_cm-1": 266, "symmetry": "A1 (∥ c)", "relative_intensity": 0, "raman_active": true, "kinetic_energy": "O 77%, Mo 18%"}, {"frequency_cm-1": 268, "symmetry": "B2 (∥ b)", "relative_intensity": 3, "raman_active": true, "kinetic_energy": "O 79%, Mo 17%"}, {"frequency_cm-1": 272, "symmetry": "B1 (∥ a)", "relative_intensity": 2, "raman_active": true, "kinetic_energy": "H 70%, O 22%", "motion": "turns H₂O groups"}, {"frequency_cm-1": 310, "symmetry": "A1 (∥ c)", "relative_intensity": 2, "raman_active": true, "kinetic_energy": "Cl 47%, O 40%"}, {"frequency_cm-1": 320, "symmetry": "A1 (∥ c)", "relative_intensity": 7, "raman_active": true, "kinetic_energy": "H 44%, O 26%, Cl 25%"}, {"frequency_cm-1": 322, "symmetry": "B2 (∥ b)", "relative_intensity": 9, "raman_active": true, "kinetic_energy": "O 44%, H 35%, Cl 15%"}, {"frequency_cm-1": 332, "symmetry": "B1 (∥ a)", "relative_intensity": 16, "raman_active": true, "kinetic_energy": "O 58%, Mo 35%"}, {"frequency_cm-1": 338, "symmetry": "B2 (∥ b)", "relative_intensity": 1, "raman_active": true, "kinetic_energy": "Cl 64%, O 19%, H 16%"}, {"frequency_cm-1": 345, "symmetry": "A2", "relative_intensity": null, "raman_active": true, "kinetic_energy": "O 77%, Cl 21%"}, {"frequency_cm-1": 357, "symmetry": "B1 (∥ a)", "relative_intensity": 9, "raman_active": true, "kinetic_energy": "Cl 61%, O 27%"}, {"frequency_cm-1": 358, "symmetry": "B2 (∥ b)", "relative_intensity": 6, "raman_active": true, "kinetic_energy": "O 80%"}, {"frequency_cm-1": 362, "symmetry": "A1 (∥ c)", "relative_intensity": 1, "raman_active": true, "kinetic_energy": "O 83%"}, {"frequency_cm-1": 391, "symmetry": "A2", "relative_intensity": null, "raman_active": true, "kinetic_energy": "Cl 43%, Mo 43%"}, {"frequency_cm-1": 401, "symmetry": "B2 (∥ b)", "relative_intensity": 15, "raman_active": true, "kinetic_energy": "O 44%, H 30%, Mo 16%"}, {"frequency_cm-1": 410, "symmetry": "A1 (∥ c)", "relative_intensity": 0, "raman_active": true, "kinetic_energy": "O 41%, H 25%, Cl 17%"}, {"frequency_cm-1": 603, "symmetry": "B1 (∥ a)", "relative_intensity": 3, "raman_active": true, "kinetic_energy": "H 85%", "motion": "turns H₂O groups"}, {"frequency_cm-1": 609, "symmetry": "A2", "relative_intensity": null, "raman_active": true, "kinetic_energy": "H 86%", "motion": "turns H₂O groups"}, {"frequency_cm-1": 771, "symmetry": "B2 (∥ b)", "relative_intensity": 100, "raman_active": true, "kinetic_energy": "O 89%", "motion": "stretches Mo–O"}, {"frequency_cm-1": 771, "symmetry": "A1 (∥ c)", "relative_intensity": 1, "raman_active": true, "kinetic_energy": "O 89%", "motion": "stretches Mo–O"}, {"frequency_cm-1": 1003, "symmetry": "A1 (∥ c)", "relative_intensity": 17, "raman_active": true, "kinetic_energy": "O 87%", "motion": "stretches Mo–O"}, {"frequency_cm-1": 1009, "symmetry": "B2 (∥ b)", "relative_intensity": 0, "raman_active": true, "kinetic_energy": "O 87%", "motion": "stretches Mo–O"}, {"frequency_cm-1": 1608, "symmetry": "B2 (∥ b)", "relative_intensity": 3, "raman_active": true, "kinetic_energy": "H 92%", "motion": "bends H₂O groups"}, {"frequency_cm-1": 1609, "symmetry": "A1 (∥ c)", "relative_intensity": 13, "raman_active": true, "kinetic_energy": "H 92%", "motion": "bends H₂O groups"}, {"frequency_cm-1": 3640, "symmetry": "A1 (∥ c)", "relative_intensity": 20, "raman_active": true, "kinetic_energy": "H 96%", "motion": "stretches O–H symmetrically"}, {"frequency_cm-1": 3649, "symmetry": "B2 (∥ b)", "relative_intensity": 6, "raman_active": true, "kinetic_energy": "H 96%", "motion": "stretches O–H symmetrically"}, {"frequency_cm-1": 3714, "symmetry": "B1 (∥ a)", "relative_intensity": 71, "raman_active": true, "kinetic_energy": "H 92%", "motion": "stretches O–H antisymmetrically"}, {"frequency_cm-1": 3715, "symmetry": "A2", "relative_intensity": null, "raman_active": true, "kinetic_energy": "H 92%", "motion": "stretches O–H antisymmetrically"}]}, "structure": {"cell": {"a": 9.088, "b": 3.864, "c": 6.831}, "sites": [["Mo", "2a", 0, 0.1929, 0], ["O", "2a", 0, 0.2403, 0.2435], ["O", "2a", 0, 0.2476, 0.6676], ["O", "2a", 0, 0.7458, 0.9695], ["H", "4b", 0.0858, 0.3271, 0.5963], ["Cl", "4b", 0.2504, 0.2696, 0.9376]], "relaxed_in": "r²SCAN+rVV10", "starting_structure": "a calculated one from the Materials Project"}, "ground_state": {"method": "r²SCAN+rVV10", "program": "dft", "energy_above_hull_meV_per_atom": 0, "magnetic_order": "none"}, "notes_on_the_results": {"notes": ["The Born charges, as means over directions and each element's atoms, are 5.01 for Mo, −1.47 for O, 0.60 for H and −0.90 for Cl. A line's dipole needn't follow from the mean Born charges, since their principal values run from 3.42 to 6.70 for Mo, from −5.14 to −0.45 for O, from 0.37 to 0.93 for H and from −1.92 to −0.28 for Cl."]}, "run_times": {"this_property": ["r²SCAN+rVV10 finite-difference Γ-point phonons with their ground state (16 atoms, 60 k-points): 88 s on 16 vCPUs (AMD EPYC).", "r²SCAN DFPT permittivity and Born charges with their ground state (16 atoms, 60 k-points, further k-points of its own for the field's response): 16 s on 16 vCPUs (AMD EPYC).", "Together these used 28 vCPU-minutes."]}}